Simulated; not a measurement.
{"material": "amorphous As₁₄Te₅₄S₃₂", "nominal_atomic_percent": {"As": 14.0, "S": 32.0, "Te": 54.0}, "how_its_cells_were_made": "A learned potential (a NEP) cooled 6 melts of about 100 atoms (starting temperature 1200 K) at 0.7 K/ps, under 0.3 GPa, and another, PET-MAD, annealed them. VASP, in r²SCAN+rVV10 without spin, then relaxed each glass's atoms and volume at 0 K. The melts were cooled under a load, which was chosen to bring six trial glasses near their measured densities. So fast a quench leaves more disorder than a real glass has, and the composition may really crystallise or unmix.", "cell": "Number 5 of 6. One cell's values scatter about the glass's.", "atoms_in_the_cell": {"As": 14, "S": 32, "Te": 54}, "structure": {"method": "A learned potential's quench, last relaxed in r²SCAN+rVV10 by our DFT code.", "cubic_cell_side_angstrom": 14.707, "positions_angstrom": {"As": [[14.18, 4.53, 11.42], [3.99, 1.72, 10.59], [2.26, 0.56, 3.71], [7.05, 11.31, 9.55], [4.04, 0.41, 6.62], [5.76, 5.47, 12.68], [1.03, 1.94, 12.36], [9.83, 12.88, 8.45], [3.75, 1.54, 0.27], [11.38, 10.48, 11.92], [6.07, 9.61, 12.09], [12.54, 12.19, 14.35], [9.28, 13.48, 5.31], [5.76, 4.16, 9.39]], "S": [[3.8, 13.48, 5.19], [13.88, 13.24, 6.58], [7.75, 9.41, 10.58], [11.23, 14.5, 9.02], [7.03, 10.6, 13.86], [3.84, 3.12, 8.75], [4.89, 5.93, 10.65], [3.04, 3.03, 12.18], [8.64, 12.77, 10.37], [2.06, 11.63, 12.75], [5.45, 3.08, 0.39], [8.98, 9.36, 7.66], [0.35, 13.57, 1.53], [6.08, 2.5, 10.98], [10.45, 11.55, 13.74], [10.97, 0.29, 5.33], [0.08, 3.66, 13.51], [1.34, 5.73, 10.97], [10.76, 8.4, 12.55], [3.87, 6.51, 13.6], [5.47, 11.67, 11.1], [10.9, 13.3, 2.0], [0.06, 2.59, 10.38], [8.23, 14.06, 7.24], [4.05, 0.31, 2.17], [11.34, 3.05, 9.95], [10.14, 4.34, 8.95], [3.18, 2.03, 5.2], [13.43, 10.65, 12.91], [2.06, 0.26, 7.98], [7.42, 6.99, 12.79], [7.86, 14.49, 3.87]], "Te": [[0.25, 10.65, 3.54], [8.54, 2.65, 6.94], [14.35, 1.02, 0.89], [8.9, 6.91, 3.71], [8.48, 11.39, 2.49], [12.51, 10.02, 2.33], [1.05, 2.7, 2.68], [2.39, 13.33, 14.47], [10.71, 0.61, 0.76], [6.73, 8.64, 6.81], [6.31, 6.1, 2.47], [12.71, 10.3, 7.23], [4.12, 11.8, 1.7], [12.43, 3.57, 4.71], [8.09, 0.15, 14.26], [6.72, 1.68, 4.97], [10.16, 3.11, 3.26], [0.25, 0.71, 6.5], [5.02, 14.52, 13.42], [8.64, 5.64, 10.78], [3.67, 5.72, 1.21], [6.06, 10.06, 3.19], [7.21, 1.94, 1.54], [13.77, 13.36, 10.3], [5.57, 11.22, 5.99], [8.11, 5.37, 6.33], [8.76, 3.41, 12.52], [13.61, 6.22, 7.63], [11.45, 6.16, 5.77], [0.99, 6.1, 3.91], [12.67, 13.51, 4.44], [11.43, 7.23, 10.53], [1.81, 13.13, 10.83], [2.92, 10.19, 5.69], [5.4, 4.73, 6.05], [2.6, 7.04, 8.17], [10.57, 9.19, 5.82], [12.86, 14.4, 12.68], [3.59, 9.16, 9.55], [13.22, 5.76, 2.29], [11.26, 3.67, 13.64], [9.37, 8.92, 1.54], [4.1, 7.31, 5.79], [0.55, 7.61, 12.26], [14.55, 8.79, 5.6], [2.45, 8.11, 2.1], [10.34, 5.04, 1.19], [13.8, 8.76, 10.2], [9.87, 1.21, 10.6], [3.68, 9.61, 0.08], [0.62, 4.56, 6.25], [2.34, 11.31, 8.28], [13.3, 7.99, 0.64], [6.54, 8.57, 0.63]]}}, "density": {"method": "The volume that VASP's r²SCAN+rVV10 gave after the learned potential's quench.", "known_error": "It was about 4% under the measured density in 32 chalcogenide glasses and films.", "g_per_cm3": 4.68}, "thermal_conductivity": {"method": "Calculated by the harmonic theory of Allen and Feldman, in r²SCAN+rVV10 without spin, by our plane-wave PAW DFT code. That relaxed the cell's atoms again at its volume, to 0.003 eV/Å, and found its force constants by perturbation theory, at 300 eV and Γ. They were interpolated to 4×4×4 wavevectors. The long-ranged forces of the Born charges are left out in this cell, where the filled and empty levels at that k-point, which may be a defect's, lie within 0.5 eV, and the levels there are smeared by 0.05 eV. A mode's diffusivity sums its couplings to the others by the heat flux, and we gave that sum's delta function a Gaussian's standard deviation of 0.35 meV, which is four spacings of the lower half of the modes. The modes have Bose–Einstein statistics, and the structure is frozen at every temperature. Anharmonicity, the long free paths of sound waves, any electrons' heat and a film's interfaces are left out.", "known_error": "It usually reads low, and it failed its check on changes. For about 35 chalcogenide glasses and films at room temperature, it gave a median of about 0.75 of the measured value, and 0.6 to 1.15 for eight in ten. Most bulk selenides read about 0.7, as did Ge₂Sb₂Te₅, the best-measured film, while one laboratory's films and two Te-rich glasses mostly read high. It followed the changes among bulk Ge–Ga–Se glasses, but among like tellurides it did worse than assuming none. Other temperatures are unchecked, and many such glasses soften or crystallise below 600 K.", "at_300_k_w_per_m_k": 0.138, "along_x_y_and_z_at_300_k_w_per_m_k": [0.143, 0.135, 0.136], "by_temperature_w_per_m_k": {"100 K": 0.128, "150 K": 0.134, "200 K": 0.136, "250 K": 0.137, "300 K": 0.138, "400 K": 0.139, "500 K": 0.139, "600 K": 0.139}}, "run_times": ["r²SCAN+rVV10 relaxation, perturbation theory and Allen–Feldman sums in our DFT code (100 atoms): 1,214 s on 16 vCPUs (Intel Xeon)."]}